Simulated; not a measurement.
{"formula": "HgTe", "space_group": "F-43m", "property": "relaxed structure and ground state", "method": {"name": "rev-vdW-DF2", "program": "VASP 6.6.1", "in_general": "The crystal is relaxed with density functional theory in VASP, a plane-wave PAW code, using rev-vdW-DF2, a nonlocal van der Waals functional, with spin. DFT starts from a learned potential's guess (PET-MAD or PET-OMat) where that lies near the starting structure, and from the starting structure too where the guess goes far. A few collinear magnetic orders are tried wherever a moment survives, and the relaxation keeps the starting symmetry unless such an order lowers it. All this is at 0 K, for perfectly ordered crystals, without zero-point energy, spin–orbit coupling or a Hubbard U. VASP gives the energies, forces and stresses, and our own optimiser moves the atoms and the cell, with the stress corrected for the finite cutoff."}, "values": {"volume_Å3_per_atom": 35.81, "density_g_per_cm3": 7.61, "formation_energy_eV_per_atom": -0.082, "band_gap_eV": 0.0, "magnetic_order": "none"}, "structure": {"cell": {"a": 6.592}, "sites": [["Hg", "4a", 0, 0, 0], ["Te", "4c", 0.25, 0.25, 0.25]], "relaxed_in": "rev-vdW-DF2", "starting_structure": "a measured one from the Crystallography Open Database", "before_relaxation": {"space_group": "F-43m", "cell": {"a": 6.46}, "sites": [["Hg", "4a", 0, 0, 0], ["Te", "4c", 0.25, 0.25, 0.25]]}}, "measured": ["Measured at an unlisted temperature: a = 6.460 Å (Delves and Lewis, Journal of Physics and Chemistry of Solids 24, 549, 1963; COD 1537778). The relaxed volume is 6.3% larger."], "notes_on_the_results": {"notes": ["Relaxed HgTe: space group F-43m, 2 atoms in the primitive cell, 35.81 Å³ per atom, 7.61 g/cm³", "Neighbours: Hg has 4 Te at 2.85 Å [HgTe₄ tetrahedron]. Te has 4 Hg at 2.85 Å.", "Formation energy: −0.082 eV per atom, from β-Hg (space group I4/mmm; rev-vdW-DF2 puts this form 18 meV per atom lower than α-Hg) and trigonal Te (space group P3_121).", "Magnetism: no moments. No lower state came from starting with parallel spins.", "Band gap (rev-vdW-DF2): none, or under 0.05 eV, as the valence and conduction bands touch or nearly do. The density of states at the Fermi level, averaged over about 0.1 eV, is under 0.02 per eV per atom."]}, "run_times": {"this_calculation": ["VASP, rev-vdW-DF2 single point, 3 runs (2 atoms, light settings): from 11 s (8×8×8 k-mesh) to 24 s (8×8×8 k-mesh, spin-polarised) on 16 vCPUs (AMD EPYC), summing to 50 s.", "The learned potential PET-OMat, finite-difference Hessian to precondition DFT's relaxation, 2 runs (2 atoms): 8 to 11 s each on 4 vCPUs (AMD EPYC).", "VASP, rev-vdW-DF2 relaxation, 2 runs (2 atoms, 3 steps): 56 s (9×9×9 k-mesh) and 56 s (12×12×12 k-mesh) on 16 vCPUs (AMD EPYC).", "VASP, rev-vdW-DF2 single point with band energies (2 atoms, 9×9×9 k-mesh, bands at 265 k-points): 39 s on 16 vCPUs (AMD EPYC).", "Together these used 55 vCPU-minutes."]}}